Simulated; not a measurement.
{"formula": "RbAg3Se2", "space_group": "C2/m", "property": "effective masses", "method": {"name": "r²SCAN without spin–orbit coupling or phonons, as the bare bands' conductivity masses, averaged over each edge's carriers at 300 K", "program": "The DFT code and BoltzTraP2 26.3.1"}, "notes": ["A carrier's mass is the harmonic mean over directions.", "The distance to the next band is the least at one k-point, among the states within 0.1 eV of the edge.", "Coordinates of k are in the reciprocal axes of the conventional cell.", "The remaining notes are on the crystal's structure and ground state.", "r²SCAN puts Cu's and Ag's filled d levels too high, so such a compound's gap is typically 0.6 to 1.1 eV too narrow, and can close."], "caution": "Some of these results are doubtful; see the notes after them.", "structure": {"cell": {"a": 16.639, "b": 4.396, "c": 8.995, "beta": 113.53}, "sites": [["Rb", "4i", 0.1351, 0, 0.0476], ["Ag", "4i", 0.0585, 0, 0.406], ["Ag", "4i", 0.3112, 0, 0.561], ["Ag", "4i", 0.4094, 0, 0.3585], ["Se", "4i", 0.1992, 0, 0.6996], ["Se", "4i", 0.4799, 0, 0.7808]], "relaxed_in": "r²SCAN", "starting_structure": "a measured one from the Crystallography Open Database"}, "values": {"electron_mass_mₑ": 0.18, "electron_masses_by_direction_mₑ": {"along b": 0.17, "along c": 0.17, "normal to the bc plane": 0.2}, "electron_density_of_states_mass_mₑ": 0.17, "effective_density_of_conduction_states_at_300_K_per_cm3": 1.7e+18, "conduction_bottom_at": "Γ", "distance_to_the_next_conduction_band_eV": 1.27, "hole_mass_mₑ": 0.73, "hole_masses_by_direction_mₑ": {"along b": 0.27, "at 6° from the normal to the ab plane": 3.4, "at 6° from a": 5.9}, "hole_density_of_states_mass_mₑ": 2.3, "effective_density_of_valence_states_at_300_K_per_cm3": 9e+19, "valence_top_at": "near k = (0.44, 0, −0.33)", "distance_to_the_next_valence_band_eV": 0.02}, "ground_state": {"method": "r²SCAN", "program": "dft", "energy_above_hull_meV_per_atom": 0, "magnetic_order": "none"}, "notes_on_the_results": {"notes": ["The gap of these bands, 0.37 eV, is well under HSE06's with spin–orbit coupling, 0.81, so a light band's mass is probably too light.", "The remaining notes are on the crystal's structure and ground state.", "Learned potentials relaxed some other structures of this formula and put them higher, and DFT didn't calculate them, so one may still be lower."], "on_the_method": {"known_error": "These bands' gap is far from HSE06's, which our tests don't cover, and a light band's mass can then be off by a factor of two or more."}}, "run_times": {"this_property": ["r²SCAN single point with band energies, 6 runs (12 atoms, 80 k-points): from 11 s (bands at 58 k-points) to 23 s (bands at 320 k-points) on 16 vCPUs (AMD EPYC), summing to 1.7 min.", "r²SCAN single point with band energies (12 atoms, 80 k-points, bands at 1 k-point): 16 s on 4 vCPUs (AMD EPYC).", "BoltzTraP2, band interpolation and Boltzmann transport (12 atoms, 5 bands, 711 irreducible k-points): 35 s on 4 vCPUs (Intel Xeon).", "Together these used 31 vCPU-minutes."]}}